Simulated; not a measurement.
{"formula": "La2Ag5Al5", "space_group": "Pmmm", "property": "plasma frequency and Fermi velocity", "method": {"name": "r²SCAN", "program": "The DFT code and BoltzTraP2 26.3.1", "known_error": "In our tests on 28 metals, its plasma frequencies missed the measured ones by 13% in the median and were mostly too high, most of all in the magnets Fe and FeSn, at 1.7 and 2.6 times the measured."}, "notes": ["BoltzTraP2 interpolated the bands from 2625 irreducible k-points. The sums over the Fermi surface are at 300 K, without spin–orbit coupling. The plasma frequency is Drude's, unscreened. All electrons are taken to have one mean free path λ, which isn't calculated. Correlations that make electrons heavier are left out."], "values": {"plasma_frequency_eV": 4.41, "rms_fermi_velocity_1e5_m_per_s": 6.81, "resistivity_times_mean_free_path_1e-16_ohm_m2": 18.0, "lowest_plasma_frequency_eV": 4.05, "highest_plasma_frequency_eV": 4.59, "resistivity_times_mean_free_path_along_best_axis_1e-16_ohm_m2": 16.3, "resistivity_times_mean_free_path_along_worst_axis_1e-16_ohm_m2": 19.7}, "structure": {"cell": {"a": 4.431, "b": 5.544, "c": 9.767}, "sites": [["La", "1a", 0, 0, 0], ["La", "1g", 0, 0.5, 0.5], ["Ag", "1d", 0.5, 0, 0.5], ["Ag", "2q", 0, 0, 0.3217], ["Ag", "2r", 0, 0.5, 0.1667], ["Al", "1f", 0.5, 0.5, 0], ["Al", "4v", 0.5, 0.2518, 0.2543]], "relaxed_in": "r²SCAN", "starting_structure": "a calculated one from the Alexandria database"}, "ground_state": {"method": "r²SCAN", "program": "dft", "energy_above_hull_meV_per_atom": 0, "magnetic_order": "none"}, "notes_on_the_results": {"notes": ["The plasma frequency is 4.59 eV along a, 4.58 along b and 4.05 along c, with a root mean square of 4.41. On their own k-mesh, these sums have 0.32 states per eV and atom at the Fermi level.", "The resistivity times λ is 16.3 × 10⁻¹⁶ Ω m² along b, 18.2 along a and 19.7 along c, with a harmonic mean of 18.0."]}, "run_times": {"this_property": ["r²SCAN single point with band energies, 10 runs (12 atoms, 180 k-points): from 10 s (bands at 69 k-points) to 51 s (bands at 1,313 k-points) on 16 vCPUs (AMD EPYC), summing to 4.3 min.", "BoltzTraP2, band interpolation and Boltzmann transport, 5 runs (12 atoms): from 5 s (6 bands, 69 irreducible k-points) to 40 s (7 bands, 2,625 irreducible k-points) on 4 vCPUs (Intel Xeon), summing to 67 s.", "Together these used 74 vCPU-minutes."]}}